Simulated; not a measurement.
{"material": "Hf0.25Zr0.75O2 with Ba on 3.12% of the cation sites and compensating vacancies on 1.56% of the O sites, stress-free", "wanted": "its permittivity, stiffness and piezoelectric constants", "series": ["Fluorite oxides with 1 Ba on cation sites and 1 anion vacancy, in a cell of 32 formula units, stress-free: the host changes", "Hf0.25Zr0.75O2 with 1 X on cation sites and 1 anion vacancy, in a cell of 32 formula units, stress-free: the element X changes", "Hf0.25Zr0.75O2 with n Ba on cation sites and n anion vacancies, in a cell of 32 formula units, stress-free: the number n changes"], "method": "Plane-wave PAW DFT in our DFT code, at 0 K, in a neutral periodic cell of 32 formula units, Zr24Hf7BaO63, with a smooth cutoff centred at 570 eV (510 in HSE06). Structures were searched with the learned potential PET-MAD, and relaxed on the forces of r²SCAN+rVV10. The cations are in one fixed quasi-random arrangement. Vacancies and guest anions are on the lowest sites that a search of each stress-free phase found. The search for the tetragonal phase leans against forms in which Hf and Zr lose their eighth bond, so such a form can lie lower. The cell's edges are relaxed and its angles held, but for the monoclinic one. Values in r²SCAN, PBEsol, LDA and HSE06 are each relaxed again in that functional, on its own lattice. Gaps are between the last filled and the first empty level on four k-points that include Γ, after a search for lower electronic states. Optical permittivities and Born charges are by perturbation theory, on k-points that our DFT code refines. The ions' harmonic response, the stiffness and the Berry phases are by finite differences on the k-point (¼, ¼, ¼), and in HSE06 on those four points.", "definitions": "Permittivities are relative and at fixed strain, stiffnesses are at fixed field, and piezoelectric constants are the proper ones. All are those of one domain, with no part from moving walls, hopping defects or a change of phase. Axes 1, 2 and 3 are x, y and z, which lie along or near each cell's a, b and c. In the polar phase a is the long axis, and c points along the polarisation as counted from the fluorite structure. The tetragonal phase has a cell like the fluorite's, and its fourfold axis is that of its largest shift, which is usually a. d33f is along c, with the plane across it clamped. A mean is a third of the trace. The effective polar frequency is that at which one vibration with all the Born charges' strength would give the ions' part of the permittivity. The shifts are means along axis 3, for a field or a strain along it, and linearity is tested only there. Coordinations are Hoppe's effective ones.", "known_errors": ["Mean errors of r²SCAN+rVV10 against measurements at room temperature, with marks that were set beforehand: monoclinic and polar fluorites' static permittivity, 17% on 4 values (mark 25%); bulk yttria-stabilised zirconia's static permittivity, 21% on 4 values (mark 20%) and 44% on 1 change with doping, which misses; doped tetragonal and cubic films' static permittivity, 41% on 6 values (mark 25%), which misses; yttria-stabilised zirconia's optical permittivity, 9% on 1 value (mark 10%).", "For HfO2 and its alloys alone, the sizes were off by these amounts: static permittivity −31 to +145% (8 values).", "For ZrO2 and its alloys alone, the sizes were off by these amounts: static permittivity −11 to +27% (6 values); optical permittivity +9% (1 value).", "Laboratories differ by up to about half on these permittivities. Stiffnesses, piezoelectric constants, strained films and uncompensated vacancies weren't checked against measurements.", "Against denser k-meshes, in one or two doped cells, the semilocal permittivities, stiffnesses and e33 moved by 0.2% at most, and the shears' e by under 2%, but the one k-point splits tetragonal HfO2's two equal principal values by up to 6%.", "In 16 polar cells VASP, along our DFT code's patterns of shifts, differed on average by 2.9% in the ions' part of ε33, 3.7% in e33 and 0.6% in C33.", "In 3 doped hafnias, the standard deviation between two or three quasi-random arrangements was 0 to 2% in the monoclinic phase's mean static permittivity, 1 to 5% in the polar one's, 18 to 39% in the tetragonal one's and 7 to 43% in e33.", "In 5 doped zirconias, the standard deviation between two or three quasi-random arrangements was 0 to 1% in the monoclinic phase's mean static permittivity, 1 to 10% in the polar one's, 2 to 7% in the tetragonal one's and 3 to 32% in e33."], "doubts": ["Some of these results are doubtful; see the notes after them."], "phases": {"polar orthorhombic (Pca2₁)": {"mean_static_permittivity": {"r²SCAN+rVV10": 24.4, "r²SCAN": 25.2, "PBEsol": 25.7, "LDA": 24.1, "HSE06": 24.3}, "static_permittivity_11_22_33": {"r²SCAN+rVV10": [21.3, 25.5, 26.4], "r²SCAN": [21.9, 26.6, 27.2], "PBEsol": [22.5, 27.4, 27.2], "LDA": [21.2, 25.5, 25.6], "HSE06": [21.1, 25.6, 26.3]}, "mean_optical_permittivity": {"r²SCAN+rVV10": 4.96, "r²SCAN": 4.93, "PBEsol": 5.4, "LDA": 5.4, "HSE06": 4.59}, "e33_C_per_m2": {"r²SCAN+rVV10": -1.58, "r²SCAN": -1.4, "PBEsol": -1.49, "LDA": -1.75, "HSE06": -1.34}, "e31_C_per_m2": {"r²SCAN+rVV10": -1.63, "r²SCAN": -1.91, "PBEsol": -1.53, "LDA": -1.2, "HSE06": -1.99}, "e32_C_per_m2": {"r²SCAN+rVV10": -1.93, "r²SCAN": -1.93, "PBEsol": -1.84, "LDA": -1.81, "HSE06": -1.84}, "e15_C_per_m2": {"r²SCAN+rVV10": -0.26, "r²SCAN": -0.33, "PBEsol": -0.26, "LDA": -0.17, "HSE06": -0.36}, "e24_C_per_m2": {"r²SCAN+rVV10": 0.62, "r²SCAN": 0.61, "PBEsol": 0.66, "LDA": 0.68, "HSE06": 0.52}, "d33_pm_per_V": {"r²SCAN+rVV10": -2.5, "r²SCAN": -1.7, "PBEsol": -2.4, "LDA": -3.6, "HSE06": -1.5}, "d31_pm_per_V": {"r²SCAN+rVV10": -2.4, "r²SCAN": -3.9, "PBEsol": -2.2, "LDA": -0.5, "HSE06": -4.4}, "d32_pm_per_V": {"r²SCAN+rVV10": -3.7, "r²SCAN": -3.6, "PBEsol": -3.7, "LDA": -3.7, "HSE06": -3.1}, "d15_pm_per_V": {"r²SCAN+rVV10": -3.1, "r²SCAN": -4.2, "PBEsol": -3.3, "LDA": -1.9, "HSE06": -4.7}, "d24_pm_per_V": {"r²SCAN+rVV10": 7.2, "r²SCAN": 7.3, "PBEsol": 8.2, "LDA": 7.9, "HSE06": 5.9}, "d33f_pm_per_V": {"r²SCAN+rVV10": -4.46, "r²SCAN": -3.89, "PBEsol": -4.34, "LDA": -4.98, "HSE06": -3.61}, "C11_C22_C33_GPa": {"r²SCAN+rVV10": [363, 356, 357], "r²SCAN": [340, 356, 361], "PBEsol": [350, 344, 346], "LDA": [386, 359, 354], "HSE06": [335, 370, 374]}, "C23_C13_C12_GPa": {"r²SCAN+rVV10": [116, 106, 136], "r²SCAN": [117, 98, 125], "PBEsol": [115, 107, 134], "LDA": [120, 122, 153], "HSE06": [120, 95, 124]}, "C44_C55_C66_GPa": {"r²SCAN+rVV10": [87, 85, 116], "r²SCAN": [85, 78, 111], "PBEsol": [81, 79, 110], "LDA": [86, 88, 119], "HSE06": [88, 77, 111]}, "Hill_bulk_and_shear_moduli_GPa": {"r²SCAN+rVV10": [199, 104], "r²SCAN": [193, 101], "PBEsol": [194, 98], "LDA": [209, 104], "HSE06": [195, 102]}, "gap_eV": {"r²SCAN+rVV10": 4.23, "r²SCAN": 4.24, "PBEsol": 3.72, "LDA": 3.71, "HSE06": 5.34}, "lattice_constants_A": {"r²SCAN+rVV10": [5.282, 5.052, 5.101], "r²SCAN": [5.299, 5.064, 5.117], "PBEsol": [5.27, 5.045, 5.091], "LDA": [5.225, 5.008, 5.049], "HSE06": [5.284, 5.056, 5.106]}, "what_explains_them_in_r²SCAN+rVV10": {"volume_per_cation_site_A3": 34.03, "density_g_per_cm3": 6.99, "by_element": {"Ba": {"coordination": 7.0, "bond_A": 2.601, "bader_charge_e": 1.53, "mean_born_charge_e": 2.86, "shift_against_O_pm_per_MV_per_cm": 0.56, "shift_against_O_pm_per_percent_of_strain": -1.68}, "Zr": {"coordination": 6.6, "bond_A": 2.143, "bader_charge_e": 2.68, "mean_born_charge_e": 5.32, "shift_against_O_pm_per_MV_per_cm": 0.92, "shift_against_O_pm_per_percent_of_strain": -1.18}, "Hf": {"coordination": 6.7, "bond_A": 2.132, "bader_charge_e": 2.73, "mean_born_charge_e": 5.29, "shift_against_O_pm_per_MV_per_cm": 0.85, "shift_against_O_pm_per_percent_of_strain": -1.1}, "O": {"coordination": 3.3, "bond_A": 2.14, "bader_charge_e": -1.35, "mean_born_charge_e": -2.66}}, "largest_shear_stress_that_the_held_shape_leaves_GPa": 0.3, "anions'_mean_polar_shift_A": 0.291, "vacancies'_and_guest_anions'_sites": [{"what": "anion vacancy", "bonded_sites": ["Ba", "Zr", "Zr"], "nearest_dopant_A": 2.0}], "effective_polar_frequency_per_cm": 301, "ions'_part_of_the_permittivity_33": {"linear": 21.5, "between fields of ±1 MV/cm": 21.5}, "with_the_ions_clamped": {"e33_C_per_m2": 0.6, "C33_GPa": 414}, "ions'_part_of_e33_C_per_m2": {"linear": -2.18, "between strains of ±0.5%": -2.19}}}, "tetragonal (P4₂/nmc)": {"mean_static_permittivity": {"r²SCAN+rVV10": 37.5, "r²SCAN": 43.1, "PBEsol": 38.1, "LDA": 36.0, "HSE06": 33.1}, "static_permittivity's_principal_values": {"r²SCAN+rVV10": [26.6, 40.2, 45.9], "r²SCAN": [24.1, 47.4, 57.7], "PBEsol": [26.9, 40.2, 47.3], "LDA": [26.8, 37.4, 43.7], "HSE06": [21.2, 34.7, 43.4]}, "mean_optical_permittivity": {"r²SCAN+rVV10": 4.99, "r²SCAN": 4.95, "PBEsol": 5.44, "LDA": 5.46, "HSE06": 4.6}, "Hill_bulk_and_shear_moduli_GPa": {"r²SCAN+rVV10": [158, 49]}, "gap_eV": {"r²SCAN+rVV10": 4.44, "r²SCAN": 4.45, "PBEsol": 3.93, "LDA": 3.89, "HSE06": 5.6}, "lattice_constants_A": {"r²SCAN+rVV10": [5.104, 5.192, 5.111], "r²SCAN": [5.115, 5.221, 5.121], "PBEsol": [5.096, 5.172, 5.102], "LDA": [5.06, 5.106, 5.061], "HSE06": [5.11, 5.221, 5.11]}, "share_of_Hf_and_Zr_with_eight_bonds_of_those_that_vacancies_allow": {"r²SCAN+rVV10": 0.7, "r²SCAN": 0.66, "PBEsol": 0.7, "LDA": 0.74, "HSE06": 0.33}, "what_explains_them_in_r²SCAN+rVV10": {"volume_per_cation_site_A3": 33.86, "density_g_per_cm3": 7.025, "by_element": {"Ba": {"coordination": 8.2, "bond_A": 2.617, "bader_charge_e": 1.54, "mean_born_charge_e": 2.8, "shift_against_O_pm_per_MV_per_cm": 1.22}, "Zr": {"coordination": 6.7, "bond_A": 2.154, "bader_charge_e": 2.7, "mean_born_charge_e": 5.41, "shift_against_O_pm_per_MV_per_cm": 1.55}, "Hf": {"coordination": 6.4, "bond_A": 2.125, "bader_charge_e": 2.72, "mean_born_charge_e": 5.26, "shift_against_O_pm_per_MV_per_cm": 1.2}, "O": {"coordination": 3.3, "bond_A": 2.15, "bader_charge_e": -1.35, "mean_born_charge_e": -2.69}}, "largest_shear_stress_that_the_held_shape_leaves_GPa": 1.0, "anions'_mean_tetragonal_shift_along_a_b_c_A": [0.06, 0.23, 0.01], "vacancies'_and_guest_anions'_sites": [{"what": "anion vacancy", "bonded_sites": ["Ba", "Hf", "Hf", "Hf"], "nearest_dopant_A": 2.1}], "effective_polar_frequency_per_cm": 233, "ions'_part_of_the_permittivity_33": {"linear": 36.4, "between fields of ±1 MV/cm": 36.7}}}, "monoclinic (P2₁/c)": {"mean_static_permittivity": {"r²SCAN+rVV10": 19.5, "r²SCAN": 20.0, "PBEsol": 20.5, "LDA": 19.3, "HSE06": 19.2}, "static_permittivity's_principal_values": {"r²SCAN+rVV10": [16.1, 20.8, 21.7], "r²SCAN": [16.5, 21.3, 22.1], "PBEsol": [16.9, 21.8, 22.8], "LDA": [15.9, 20.4, 21.6], "HSE06": [16.3, 20.3, 21.1]}, "mean_optical_permittivity": {"r²SCAN+rVV10": 4.81, "r²SCAN": 4.77, "PBEsol": 5.21, "LDA": 5.21, "HSE06": 4.44}, "Hill_bulk_and_shear_moduli_GPa": {"r²SCAN+rVV10": [164, 92]}, "gap_eV": {"r²SCAN+rVV10": 4.23, "r²SCAN": 4.21, "PBEsol": 3.66, "LDA": 3.67, "HSE06": 5.33}, "lattice_constants_A": {"r²SCAN+rVV10": [5.286, 5.116, 5.249], "r²SCAN": [5.324, 5.143, 5.247], "PBEsol": [5.294, 5.12, 5.231], "LDA": [5.237, 5.075, 5.199], "HSE06": [5.324, 5.148, 5.223]}, "what_explains_them_in_r²SCAN+rVV10": {"angles_deg": [90.0, 90.0, 98.9], "volume_per_cation_site_A3": 35.06, "density_g_per_cm3": 6.784, "by_element": {"Ba": {"coordination": 5.8, "bond_A": 2.552, "bader_charge_e": 1.54, "mean_born_charge_e": 2.9, "shift_against_O_pm_per_MV_per_cm": 0.65}, "Zr": {"coordination": 6.6, "bond_A": 2.139, "bader_charge_e": 2.68, "mean_born_charge_e": 5.25, "shift_against_O_pm_per_MV_per_cm": 0.59}, "Hf": {"coordination": 6.7, "bond_A": 2.13, "bader_charge_e": 2.72, "mean_born_charge_e": 5.22, "shift_against_O_pm_per_MV_per_cm": 0.55}, "O": {"coordination": 3.4, "bond_A": 2.138, "bader_charge_e": -1.35, "mean_born_charge_e": -2.63}}, "largest_shear_stress_that_the_held_shape_leaves_GPa": 0.3, "vacancies'_and_guest_anions'_sites": [{"what": "anion vacancy", "bonded_sites": ["Ba", "Zr", "Zr"], "nearest_dopant_A": 2.1}], "effective_polar_frequency_per_cm": 340, "ions'_part_of_the_permittivity_33": {"linear": 15.9, "between fields of ±1 MV/cm": 15.9}}}}, "changes": {"from": "Hf0.25Zr0.75O2, stress-free", "the polar phase's mean static permittivity": {"r²SCAN+rVV10": 0.5, "r²SCAN": 0.5, "PBEsol": 0.4, "LDA": 0.5, "HSE06": 0.6, "methods_agree_on_the_sign": "yes"}, "the polar phase's e33, in C/m²": {"r²SCAN+rVV10": 0.01, "r²SCAN": 0.03, "PBEsol": 0.01, "LDA": -0.06, "HSE06": 0.04, "methods_agree_on_the_sign": "no"}, "the polar phase's d33 with its plane clamped, in pm/V": {"r²SCAN+rVV10": -0.31, "r²SCAN": -0.2, "PBEsol": -0.29, "LDA": -0.53, "HSE06": -0.18, "methods_agree_on_the_sign": "yes"}, "the tetragonal phase's mean static permittivity": {"r²SCAN+rVV10": -16.0, "r²SCAN": -22.1, "PBEsol": -18.5, "LDA": -6.8, "HSE06": -23.8, "methods_agree_on_the_sign": "yes"}, "the monoclinic phase's mean static permittivity": {"r²SCAN+rVV10": 0.4, "r²SCAN": 0.5, "PBEsol": 0.5, "LDA": 0.3, "HSE06": 0.5, "methods_agree_on_the_sign": "yes"}}, "r²SCAN+rVV10_structure_of_the_polar_phase": {"cell_A": [[10.564, 0.0, 0.0], [0.0, 10.105, 0.0], [0.0, 0.0, 10.201]], "fractional_positions": {"Ba": "0.0077 0.0319 0.0113", "Zr": "0.9806 0.9896 0.5016; 0.0126 0.7601 0.7557; 0.9841 0.4829 0.9982; 0.9816 0.4963 0.5020; 0.0149 0.2608 0.7391; 0.0098 0.2655 0.2705; 0.7663 0.9883 0.7480; 0.7626 0.9875 0.2507; 0.7394 0.7603 0.0020; 0.7333 0.7582 0.5009; 0.7643 0.4889 0.7513; 0.7632 0.4918 0.2477; 0.7269 0.2562 0.9998; 0.4838 0.9864 0.0002; 0.4818 0.9874 0.5009; 0.4831 0.4919 0.4977; 0.5165 0.2565 0.7469; 0.5119 0.2564 0.2496; 0.2643 0.9842 0.7535; 0.2303 0.7577 0.5013; 0.2652 0.4939 0.7459; 0.2631 0.4916 0.2456; 0.2539 0.2620 0.9872; 0.2363 0.2551 0.4959", "Hf": "0.0141 0.7565 0.2493; 0.7279 0.2557 0.4971; 0.5176 0.7568 0.7513; 0.5152 0.7570 0.2494; 0.4879 0.4946 0.9982; 0.2642 0.9847 0.2544; 0.2351 0.7537 0.9993", "O": "0.8638 0.8527 0.8710; 0.8809 0.8516 0.6240; 0.8667 0.8537 0.3778; 0.8747 0.8395 0.1330; 0.9333 0.5841 0.8205; 0.8140 0.5895 0.5706; 0.9306 0.5874 0.3203; 0.8146 0.5800 0.0649; 0.8668 0.3457 0.8744; 0.8805 0.3557 0.6218; 0.8618 0.3549 0.3771; 0.8877 0.3444 0.1257; 0.9309 0.0894 0.7754; 0.8076 0.0832 0.5502; 0.9354 0.0854 0.3043; 0.7901 0.0911 0.0748; 0.6148 0.8924 0.8767; 0.6307 0.8919 0.6254; 0.6129 0.8903 0.3753; 0.6296 0.8918 0.1265; 0.6822 0.6576 0.8180; 0.5639 0.6582 0.5705; 0.6802 0.6565 0.3201; 0.5673 0.6579 0.0723; 0.6149 0.3945 0.8731; 0.6332 0.3914 0.6236; 0.6131 0.3921 0.3740; 0.6323 0.3922 0.1243; 0.6789 0.1568 0.8181; 0.5628 0.1574 0.5686; 0.6779 0.1588 0.3191; 0.5486 0.1621 0.0661; 0.3701 0.8502 0.8771; 0.3820 0.8535 0.6279; 0.3651 0.8511 0.3763; 0.3857 0.8554 0.1263; 0.4335 0.5912 0.8204; 0.3156 0.5900 0.5690; 0.4294 0.5882 0.3158; 0.3166 0.5845 0.0666; 0.3719 0.3593 0.8675; 0.3845 0.3539 0.6193; 0.3622 0.3549 0.3684; 0.3868 0.3582 0.1194; 0.4246 0.0935 0.8255; 0.3128 0.0874 0.5710; 0.4285 0.0876 0.3203; 0.2907 0.0845 0.0704; 0.1283 0.8807 0.8718; 0.1291 0.8957 0.6252; 0.1139 0.8926 0.3767; 0.1458 0.8692 0.1372; 0.1803 0.6514 0.8237; 0.0652 0.6588 0.5752; 0.1804 0.6540 0.3263; 0.0710 0.6410 0.0788; 0.1209 0.3898 0.8746; 0.1353 0.3923 0.6224; 0.1157 0.3987 0.3756; 0.1314 0.3533 0.1215; 0.1740 0.1523 0.8269; 0.0617 0.1674 0.5515; 0.1785 0.1555 0.3143"}}, "notes_on_the_results": {"doubts": ["In every method the tetragonal cell has distorted with the cell's own period, and only 33 to 74% of the Hf and Zr that could have eight bonds keep them. That can halve its permittivity."]}, "run_times": ["one phase's search with PET-MAD, and its r²SCAN+rVV10 relaxations in our DFT code, 6 runs (95 atoms): 245 to 2,046 s each on 8 vCPUs (AMD EPYC, Intel Xeon).", "r²SCAN+rVV10 relaxations and responses to fields and strains, for 3 phases, in our DFT code (95 atoms): 4,033 s on 16 vCPUs (Intel Xeon).", "the phases relaxed again in r²SCAN, in our DFT code, with steps from PET-MAD (95 atoms): 256 s on 8 vCPUs (Intel Xeon).", "r²SCAN relaxations and responses to fields and strains, for 3 phases, in our DFT code (95 atoms): 1,498 s on 16 vCPUs (Intel Xeon).", "the phases relaxed again in PBEsol, in our DFT code, with steps from PET-MAD (95 atoms): 131 s on 8 vCPUs (Intel Xeon).", "PBEsol relaxations and responses to fields and strains, for 3 phases, in our DFT code (95 atoms): 3,051 s on 16 vCPUs (Intel Xeon).", "the phases relaxed again in LDA, in our DFT code, with steps from PET-MAD (95 atoms): 214 s on 8 vCPUs (Intel Xeon).", "LDA relaxations and responses to fields and strains, for 3 phases, in our DFT code (95 atoms): 1,438 s on 16 vCPUs (Intel Xeon).", "HSE06 relaxations and responses to fields and strains, for 3 phases, in our DFT code (95 atoms): 430 s on one H100."]}